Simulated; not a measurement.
{"formula": "Li2TlBi", "space_group": "Fm-3m", "property": "relaxed structure and formation energy", "method": {"name": "r²SCAN", "program": "our DFT code", "known_error": "On compounds other than oxides and halides in our tests, it missed measured formation enthalpies by 0.06 eV per atom and volumes by 1.6% on average. Its competing phases and elements may have used any of our builds. Put on one zero, their energies agreed within 0.13 meV per atom in nine of ten, but about one magnetic run in fifty ended in another state."}, "notes": ["A learned potential took the relaxation's first steps, and DFT finished it. No distortion of lower symmetry was looked for, except any that an order of spins or orbitals brings, so the crystal may be unstable against one.", "The values with spin–orbit coupling rest on a further run, with no atom moved. All the others leave it out. In our tests on six compounds, our DFT code and VASP differed by 0.01 eV per atom on average in the coupling's effect on the formation energy.", "The hull is built from a list of measured and predicted phases of these elements, in the same method. Most of those were relaxed by a learned potential and then loosely by DFT, which in a few left the potential's cell as it was.", "Without spin–orbit coupling, which lowers free atoms of Tl, Pb, Bi and Po, the cohesive energy is too high.", "The formation energy is relative to bcc Li, hcp Tl and rhombohedral Bi.", "Our list of phases has no other structure of this formula, so none was compared.", "The relaxed crystal is itself among the listed phases, one from the Materials Project.", "Its two gaps alone don't show whether spin–orbit coupling has inverted the bands.", "Without spin–orbit coupling, the gap in r²SCAN of a compound of Pb, Bi or Po can be far wider than the real one, as it is in PbTe and Bi₂Te₃."], "caution": "Some of these results are doubtful; see the notes after them.", "values": {"formation_energy_eV_per_atom": -0.42, "energy_above_hull_meV_per_atom": 12, "cohesive_energy_eV_per_atom": 2.3, "band_gap_eV": 0.12, "gap_is_direct": true, "least_direct_gap_eV": 0.12, "density_g_per_cm3": 7.75, "volume_Å3_per_atom": 22.88, "magnetic_order": "none", "formation_energy_with_spin_orbit_eV_per_atom": -0.401, "band_gap_with_spin_orbit_eV": 0.14, "least_direct_gap_with_spin_orbit_eV": 0.25, "dimensions_of_bonding": 3, "is_polar": false, "nearest_neighbours_Å": {"Li–Bi": 3.1, "Li–Tl": 3.1}, "neighbours": {"Li": "4 Bi at 3.10 Å and 4 Tl at 3.10 Å", "Tl": "8 Li at 3.10 Å and 6 Bi at 3.58 Å", "Bi": "8 Li at 3.10 Å and 6 Tl at 3.58 Å"}, "shortest_distances_of_other_pairs_Å": {"Li–Li": 3.58}, "lowest_mixture_of_other_formulas": [{"formula": "Li3Bi", "space_group": "P6_3/mmc", "share_of_atoms": 0.667, "formation_energy_eV_per_atom": -0.631, "structure_is_from": "the Materials Project"}, {"formula": "Tl3Bi", "space_group": "P6_3/mmc", "share_of_atoms": 0.333, "formation_energy_eV_per_atom": -0.031, "structure_is_from": "the Materials Project"}], "energy_above_that_mixture_meV_per_atom": 12}, "structure": {"cell": {"a": 7.154}, "sites": [["Li", "8c", 0.25, 0.25, 0.25], ["Tl", "4a", 0, 0, 0], ["Bi", "4b", 0.5, 0.5, 0.5]], "relaxed_in": "r²SCAN", "before_relaxation": {"source": "a calculated one from the Materials Project", "space_group": "Fm-3m", "cell": {"a": 7.153}, "sites": [["Li", "8c", 0.25, 0.25, 0.25], ["Tl", "4a", 0, 0, 0], ["Bi", "4b", 0.5, 0.5, 0.5]]}}, "notes_on_the_results": {"notes": ["With a gap as narrow as this crystal's, r²SCAN can put the wrong valley lowest, as it does in Ge.", "No moments survive from a start with parallel spins.", "The band gap is direct, at L."]}, "run_times": {"relaxation_and_ground_state": ["Our DFT code, r²SCAN single point, 5 runs (4 atoms): from 2 s (432 k-points) to 5 s (5×5×5 k-mesh, spin-polarised) on 4 vCPUs (Intel Xeon), summing to 18 s.", "Our DFT code, r²SCAN relaxation (4 atoms, 6×6×6 k-mesh, 4 steps): 5 s on 4 vCPUs (Intel Xeon Platinum 8488C).", "Our DFT code, r²SCAN single point with band energies, 3 runs (4 atoms, 6×6×6 k-mesh): from 2 s (bands at 3 k-points) to 7 s (bands at 70 k-points) on 4 vCPUs (Intel Xeon), summing to 12 s.", "Our DFT code, r²SCAN+SOC single point with band energies, 2 runs (4 atoms, 5×5×5 k-mesh): 3 s (bands at 7 k-points) and 5 s (with a search for the band edges over many further k-points) on 4 vCPUs.", "Together these used 2.9 vCPU-minutes."]}}